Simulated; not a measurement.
{"formula": "C9H6O3W", "space_group": "P2_1/m", "property": "effective masses", "method": {"name": "r²SCAN+rVV10 without spin–orbit coupling or phonons, as the bare bands' conductivity masses, averaged over each edge's carriers at 300 K", "program": "The DFT code and BoltzTraP2 26.3.1"}, "notes": ["A carrier's mass is the harmonic mean over directions.", "The distance to the next band is the least at one k-point, among the states within 0.1 eV of the edge.", "A density-of-states mass gives the effective density of states at 300 K, and can lie under the conductivity mass where a band isn't parabolic.", "Spin–orbit coupling on its heavy atoms can change the masses markedly.", "Coordinates of k are in the reciprocal axes of the conventional cell.", "The remaining notes are on the crystal's structure and ground state.", "In a crystal of molecules, the gap in r²SCAN+rVV10 was typically 35 to 45% narrower than by G₀W₀ in our tests."], "caution": "Some of these results are doubtful; see the notes after them.", "structure": {"cell": {"a": 5.887, "b": 10.88, "c": 6.633, "beta": 99.57}, "sites": [["W", "2e", 0.1691, 0.25, 0.4793], ["H", "4f", 0.0957, 0.0203, 0.7468], ["H", "4f", 0.2659, 0.6355, 0.3818], ["H", "4f", 0.4564, 0.136, 0.8805], ["C", "2e", 0.9343, 0.25, 0.2345], ["C", "4f", 0.109, 0.6846, 0.3237], ["C", "4f", 0.0943, 0.1198, 0.7495], ["C", "4f", 0.2999, 0.1855, 0.824], ["C", "4f", 0.3408, 0.1286, 0.3491], ["O", "2e", 0.7833, 0.25, 0.0972], ["O", "4f", 0.4455, 0.0563, 0.2728]], "relaxed_in": "r²SCAN+rVV10", "starting_structure": "a measured one from the Crystallography Open Database"}, "values": {"electron_mass_mₑ": 2.3, "electron_masses_by_direction_mₑ": {"at 20° from [10−1]": 1.7, "along b": 2.2, "at 13° from [101]": 4.1}, "electron_density_of_states_mass_mₑ": 2.3, "effective_density_of_conduction_states_at_300_K_per_cm3": 8.5e+19, "conduction_bottom_at": "zone-boundary point k = (0.5, 0, 0)", "distance_to_the_next_conduction_band_eV": 0.11, "hole_mass_mₑ": 17, "hole_masses_by_direction_mₑ": {"along b": 15, "at 19° from the normal to the bc plane": 16, "at 19° from c": 21}, "hole_density_of_states_mass_mₑ": 14, "effective_density_of_valence_states_at_300_K_per_cm3": 1.4e+21, "valence_top_at": "zone-boundary point k = (0, 0, 0.5)", "distance_to_the_next_valence_band_eV": 0.0}, "ground_state": {"method": "r²SCAN+rVV10", "program": "dft", "energy_above_hull_meV_per_atom": 350, "magnetic_order": "none"}, "notes_on_the_results": {"notes": ["The remaining notes are on the crystal's structure and ground state.", "Its volume ends 6% smaller than in the measured structure from which it began. The calculation leaves out thermal and zero-point expansion."], "on_the_method": {"known_error": "We have no test on crystals of molecules or on bands as narrow as its holes', whose masses depend strongly on the functional, and whose real carriers often hop as small polarons."}}, "run_times": {"this_property": ["r²SCAN+rVV10 single point with band energies, 6 runs (38 atoms, 36 k-points): from 6 s (bands at 42 k-points) to 23 s (bands at 320 k-points) on 16 vCPUs, summing to 1.7 min.", "BoltzTraP2, band interpolation and Boltzmann transport (38 atoms, 10 bands, 592 irreducible k-points): 15 s on 4 vCPUs (Intel Xeon).", "Together these used 29 vCPU-minutes."]}}